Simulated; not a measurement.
{"formula": "Pd6Au3Zn", "space_group": "P2_1/m", "property": "Bader charges", "method": {"name": "r²SCAN, with Bader's analysis of the density", "program": "our DFT code", "known_error": "In our tests on over 100 crystals, our DFT code's and VASP's mean charges of an element differed by 0.01 e in the median, and by about 0.3 e at most, in perchlorates, where our DFT code's match a calculation with all the electrons."}, "notes": ["Sites are numbered by element in the order of the structure's list, and are given only where an element's atoms differ by 0.05 e or more.", "A Bader charge is not an oxidation state: in a salt it's usually smaller, and in an alloy it also counts how the atoms share the space.", "Our own script averages the atoms' charges, and gives any maximum of the density on a bond between two like atoms of a non-metal or metalloid to those atoms.", "Electrons between the atoms, as in an electride, count as an atom's unless the density has a maximum there.", "The values leave out spin–orbit coupling."], "caution": "The crystal's structure or ground state is in some doubt; see the notes after the results.", "values": {"mean_charges_e": {"Pd": -0.05, "Au": -0.1, "Zn": 0.57}, "charges_of_unlike_sites_e": {"Pd1": 0.05, "Pd2": -0.12, "Pd3": -0.04, "Pd4": -0.03, "Pd5": -0.13, "Pd6": -0.01}, "mean_basin_volumes_Å3": {"Pd": 15.4, "Au": 17.3, "Zn": 11.0}}, "structure": {"cell": {"a": 8.675, "b": 4.004, "c": 8.937, "beta": 92.47}, "sites": [["Pd", "2e", 0.0497, 0.25, 0.4004], ["Pd", "2e", 0.274, 0.25, 0.0086], ["Pd", "2e", 0.3486, 0.25, 0.3061], ["Pd", "2e", 0.4547, 0.25, 0.6078], ["Pd", "2e", 0.6297, 0.25, 0.1809], ["Pd", "2e", 0.8429, 0.25, 0.7984], ["Au", "2e", 0.1554, 0.25, 0.7082], ["Au", "2e", 0.7466, 0.25, 0.4941], ["Au", "2e", 0.947, 0.25, 0.0963], ["Zn", "2e", 0.5566, 0.25, 0.8879]], "relaxed_in": "r²SCAN", "starting_structure": "a calculated one from the Alexandria database"}, "ground_state": {"method": "r²SCAN", "program": "our DFT code", "energy_above_hull_meV_per_atom": 14, "magnetic_order": "none"}, "notes_on_the_results": {"notes": ["The remaining notes are on the crystal's structure and ground state.", "The crystal's relaxation moved far from the starting structure."]}, "run_times": {"this_property": ["Our DFT code, r²SCAN single point with Bader charges (20 atoms, 300 k-points): 67 s on 16 vCPUs (Intel Xeon)."]}}